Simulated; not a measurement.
{"material": "TaGe₂ on InGaAs₂(110)", "family": "semiconductors under one contact", "design": {"semiconductor": "InGaAs2", "face": "(110)", "contact": "TaGe2"}, "name": "TaGe₂ on InGaAs₂(110)", "semiconductor": "InGaAs2", "semiconductor_face": "(110)", "contact": "TaGe2", "contact_structure": "CrSi₂ type", "contact_space_group": "P6_222", "spin": "none, so any magnetic order is left out", "terminating_element": null, "segregated_element": null, "method": "Periodic cells of alternating semiconductor and contact, each with two interfaces and its own orientation of the contact, which takes the strain. The learned potential PET-MAD chose each cell's endings and arrangement. Our DFT code then relaxed all but the semiconductor's middle in r²SCAN (with that build's own PAW datasets, at 480 eV). That build's own runs of the bulk crystals set its energies and levels against tables of the crystals' lattices, energies of formation and HSE06 band edges. Those tables and the comparison with measurements were made beforehand, with older builds of our DFT code. A barrier joins r²SCAN's Fermi level to the bulk's HSE06 band edges through the electrostatic potential in that middle, with spin–orbit coupling in the valence edge. It and the interface energy are means of the cell's two interfaces. The interface energy is against the bulk semiconductor and the strained contact, whose strain energy is the learned potential's, at the chemical potentials given, which are in the middle of any range that is left free, and against the pure element for any added atoms. That with no reservoir has each cell at the potentials that favour it least, of those that the two crystals allow with the difference between the two mixed elements held as given. A relaxation has settled once its forces are under 0.12 eV/Å and the next step promises under 0.03 eV, or once they are under 0.35 eV/Å and two steps have gained under 0.03 eV.", "check_against_measurements": {"summary": "The calculated electron barriers were compared with 84 published values, for cleanly laid metals and a few silicides on 16 semiconductors, and their difference between two semiconductors under one contact was 0.42 eV off (root mean square), or 0.38 eV without two partly finished cases. Diamond, SiC, GaN and ZnO were then set aside, as their barriers had been 0.6 to 1.2 eV off in separate checks of changing the contact, and on the other eleven it was 0.30 eV off, against 0.58 eV for predicting none, with barriers that were 0.16 eV too low on average, and nearly 0.4 eV on ZnS, ZnTe and CdTe. The difference between two contacts on one III–V crystal was worse than predicting none, and so was that between two nitrides or other such compounds on Si or Ge. On Ge, counting a later comparison, six of the seven contacts that were calculated under 0.35 eV measure 0.49 to 0.60. The ordered alloys, InAs, GaSb, AlSb, AlP, BP, BAs, BeTe, CdSe, the polar faces of CdS, compound contacts on any of these but Si and Ge, hole barriers, interface energies and the effect of changing the face are unchecked.", "properties": {"electron barrier": {"bar": "missed, with an error in a change of 0.42 eV, against a bar of 0.40 and 1.50 for predicting no change, once two partly finished cases are counted", "least_change_taken_as_resolved": "0.45 eV"}}, "failed": {"a barrier's change between two contacts on one III–V crystal": "an error in a change of 0.22 eV, against a bar of 0.40 and 0.17 for predicting no change", "a barrier's change between two nitrides or other such compounds on Si or Ge": "an error in a change of 0.36 eV, against a bar of 0.40 and 0.26 for predicting no change"}}, "notes": ["with one cell, the barrier is that of the arrangement found, and another search could give a different one", "arsenic's chemical potential is against its layers as r²SCAN relaxed them, which lie much further apart than in grey arsenic", "every interface is clean and at 0 K; the search lets the outer 3 to 4 Å of each crystal mix, which for a reactive metal can take up most or all of the contact, as that may be only 11 Å thick", "the search is short and can miss the lowest arrangement, and the barriers have no image lowering or band bending", "the k-mesh is shifted to leave out the zone's centre, so states at a band's very edge aren't sampled; a negative barrier means that the Fermi level lies in the band, and its size is rough", "VASP supplied the band edges' small steps from the k-mesh to the true extrema, and the spin–orbit shift", "the two mixed elements' chemical potentials differ as the energies of formation of InAs and GaAs do, or as nearly as the contact allows", "InGaAs₂ is an ordered crystal, which stands for the alloy with equal parts"], "caution": "Some of these results are doubtful; see the notes after them.", "electron_barrier_eV": -0.04, "hole_barrier_eV": 0.56, "hse06_band_gap_eV": 0.52, "interface_energy_J_per_m2": 1.01, "interface_energy_with_no_reservoir_J_per_m2": 1.14, "values_are": "means over the cells", "cells_without_a_result": 0, "barrier_standard_error_eV": 0.14, "barrier_standard_error_is": "from the 0.14 eV by which such a contact's cells usually scatter", "chemical_potentials_against_the_elements_eV": {"In": -0.36, "Ga": -0.49, "As": -0.36, "Ta": -0.3, "Ge": -0.15}, "cells": [{"contact_face": "(10-10)", "contact_strains_percent": [0.9, -3.0], "area_angstrom2": 98.4, "formula": "As48Ga25Ge58In24Ta33", "electron_barrier_eV": -0.04, "hole_barrier_eV": 0.56, "interface_energy_J_per_m2": 1.01, "rough_electron_barriers_at_the_semiconductors_upper_and_lower_faces_from_the_field_in_its_middle_eV": [0.04, -0.12], "k_mesh": [4, 2, 1], "largest_force_eV_per_angstrom": 0.052, "relaxation_settled": true, "thickest_mixed_layer_angstrom": 0.0, "contact_atoms": 91, "contact_atoms_over_3.6_angstrom_from_the_semiconductors": 58, "structure_from_the_learned_potential": {"lattice_angstrom": [[8.308, 0.0, 0.0], [0.0, 11.84, 0.0], [-2.053, 2.808, 40.062]], "species": ["Ta", "Ta", "Ta", "Ge", "Ge", "Ge", "Ge", "Ge", "Ge", "Ge", "Ge", "Ge", "Ta", "Ta", "Ta", "Ta", "Ta", "Ta", "Ge", "Ga", "Ge", "As", "Ga", "As", "Ga", "As", "Ga", "As", "Ga", "As", "As", "In", "In", "As", "In", "As", "In", "Ga", "Ga", "Ga", "As", "Ga", "As", "As", "As", "As", "In", "As", "In", "As", "In", "As", "In", "Ga", "As", "Ga", "As", "Ga", "As", "Ga", "As", "As", "In", "As", "In", "As", "In", "As", "In", "Ga", "As", "Ga", "As", "Ga", "As", "Ga", "As", "As", "In", "As", "In", "As", "In", "As", "In", "Ga", "As", "Ga", "As", "Ga", "As", "Ga", "As", "As", "As", "As", "As", "In", "In", "In", "In", "Ga", "Ga", "As", "Ga", "As", "As", "Ga", "As", "As", "As", "In", "In", "In", "In", "As", "As", "Ge", "Ge", "Ta", "Ta", "Ta", "Ta", "Ta", "Ta", "Ge", "Ge", "Ge", "Ge", "Ge", "Ge", "Ge", "Ge", "Ge", "Ta", "Ta", "Ta", "Ge", "Ge", "Ge", "Ge", "Ge", "Ge", "Ge", "Ge", "Ge", "Ta", "Ta", "Ta", "Ta", "Ta", "Ta", "Ge", "Ge", "Ge", "Ge", "Ge", "Ge", "Ge", "Ge", "Ge", "Ta", "Ta", "Ta", "Ge", "Ge", "Ge", "Ge", "Ge", "Ge", "Ge", "Ge", "Ge", "Ta", "Ta", "Ta", "Ta", "Ta", "Ta", "Ge", "Ge", "Ge", "Ge", "Ge", "Ge", "Ge", "Ge", "Ge"], "cartesian_positions_angstrom": [[1.106, 6.721, -15.729], [6.675, 10.679, -15.686], [3.879, 2.766, -15.672], [5.548, 8.326, -15.053], [2.243, 9.035, -15.046], [8.308, 4.448, -14.924], [4.98, 5.068, -14.884], [2.783, 0.47, -14.847], [7.772, 1.098, -14.73], [8.08, 8.674, -14.34], [5.258, 0.784, -14.244], [2.48, 4.814, -14.048], [1.349, 2.5, -13.618], [4.167, 10.19, -13.604], [6.87, 6.416, -13.619], [3.663, 7.159, -13.559], [0.962, 10.962, -13.539], [6.438, 3.15, -13.534], [6.716, 10.362, -12.863], [3.871, 2.917, -12.801], [1.108, 6.784, -12.787], [2.22, 9.137, -12.049], [8.194, 4.521, -11.917], [5.672, 8.074, -11.942], [4.924, 5.17, -11.911], [1.976, 1.076, -11.539], [4.284, 11.748, -11.4], [6.214, 1.607, -11.341], [8.029, 11.814, -11.121], [4.201, 4.538, -9.494], [0.071, 4.524, -9.401], [2.106, 2.897, -9.432], [2.066, 9.086, -9.354], [4.152, 10.613, -9.202], [6.037, 8.837, -9.338], [8.144, 10.407, -9.162], [6.281, 3.012, -9.16], [4.144, 5.875, -7.337], [0.05, 5.926, -7.315], [8.294, 11.853, -7.196], [2.107, 7.316, -7.385], [4.146, 11.898, -7.165], [6.226, 7.218, -7.312], [2.069, 1.377, -7.284], [6.235, 1.348, -7.193], [0.0, 10.478, -5.193], [6.231, 8.88, -5.193], [0.0, 4.557, -5.193], [6.231, 2.96, -5.193], [4.154, 10.478, -5.193], [2.077, 8.88, -5.193], [4.154, 4.557, -5.193], [2.077, 2.96, -5.193], [0.0, 0.0, -3.116], [6.231, 7.283, -3.116], [0.0, 5.92, -3.116], [6.231, 1.363, -3.116], [4.154, 0.0, -3.116], [2.077, 7.283, -3.116], [4.154, 5.92, -3.116], [2.077, 1.363, -3.116], [0.0, 10.478, -1.038], [6.231, 8.88, -1.038], [0.0, 4.557, -1.038], [6.231, 2.96, -1.038], [4.154, 10.478, -1.038], [2.077, 8.88, -1.038], [4.154, 4.557, -1.038], [2.077, 2.96, -1.038], [0.0, 0.0, 1.038], [6.231, 7.283, 1.038], [0.0, 5.92, 1.038], [6.231, 1.363, 1.038], [4.154, 0.0, 1.038], [2.077, 7.283, 1.038], [4.154, 5.92, 1.038], [2.077, 1.363, 1.038], [0.0, 10.478, 3.116], [6.231, 8.88, 3.116], [0.0, 4.557, 3.116], [6.231, 2.96, 3.116], [4.154, 10.478, 3.116], [2.077, 8.88, 3.116], [4.154, 4.557, 3.116], [2.077, 2.96, 3.116], [0.0, 0.0, 5.193], [6.231, 7.283, 5.193], [0.0, 5.92, 5.193], [6.231, 1.363, 5.193], [4.154, 0.0, 5.193], [2.077, 7.283, 5.193], [4.154, 5.92, 5.193], [2.077, 1.363, 5.193], [0.034, 10.419, 7.183], [4.154, 10.448, 7.216], [8.274, 4.554, 7.313], [4.152, 4.621, 7.38], [6.237, 8.908, 7.198], [2.087, 3.02, 7.268], [6.197, 2.98, 7.286], [2.086, 8.819, 7.29], [0.068, 11.764, 9.199], [4.205, 11.801, 9.258], [2.14, 1.308, 9.259], [8.104, 5.938, 9.37], [6.32, 1.32, 9.331], [6.18, 7.439, 9.328], [4.124, 6.102, 9.44], [1.922, 7.232, 9.394], [4.101, 10.437, 11.287], [8.274, 10.634, 11.404], [1.922, 8.886, 11.418], [6.244, 8.884, 11.559], [7.116, 2.028, 11.766], [2.031, 1.671, 11.839], [7.596, 5.161, 11.976], [4.359, 5.762, 12.058], [1.838, 5.478, 12.937], [4.602, 1.786, 12.973], [3.471, 11.339, 13.625], [5.766, 4.034, 13.69], [6.135, 6.987, 13.668], [0.314, 11.953, 13.669], [0.603, 3.342, 13.755], [3.008, 7.668, 13.753], [0.351, 7.654, 14.039], [6.088, 11.496, 14.095], [3.204, 3.595, 14.381], [4.962, 9.229, 14.664], [1.554, 9.814, 14.743], [7.113, 1.92, 15.027], [2.089, 1.392, 15.083], [7.623, 5.322, 15.128], [4.367, 5.819, 15.188], [7.382, 9.537, 15.778], [4.613, 1.642, 15.82], [1.829, 5.585, 15.832], [3.471, 11.102, 16.398], [6.203, 7.247, 16.473], [0.66, 3.256, 16.502], [0.247, 11.833, 16.458], [2.994, 7.964, 16.418], [5.775, 3.949, 16.509], [3.218, 3.606, 17.176], [5.983, 11.481, 17.073], [0.473, 7.584, 17.088], [2.061, 1.294, 17.942], [4.813, 9.184, 17.946], [7.597, 5.256, 17.96], [7.155, 1.96, 17.966], [1.638, 9.886, 17.928], [4.382, 5.921, 17.96], [4.611, 1.624, 18.676], [7.379, 9.528, 18.636], [1.831, 5.596, 18.68], [0.675, 3.304, 19.384], [3.459, 11.196, 19.355], [6.216, 7.25, 19.368], [0.229, 11.806, 19.361], [2.988, 7.861, 19.369], [5.774, 3.915, 19.392], [3.22, 3.613, 20.092], [5.998, 11.507, 20.074], [0.444, 7.557, 20.082], [2.079, 1.295, 20.777], [4.843, 9.183, 20.762], [7.616, 5.244, 20.799], [7.144, 1.982, 20.791], [1.598, 9.874, 20.76], [4.363, 5.924, 20.792], [1.839, 5.582, 21.505], [4.607, 1.639, 21.488], [7.381, 9.528, 21.472], [0.675, 3.28, 22.243], [3.436, 11.166, 22.21], [6.208, 7.224, 22.212], [5.772, 3.945, 22.232], [0.234, 11.84, 22.211], [2.998, 7.885, 22.224], [3.234, 3.623, 23.052], [5.99, 11.507, 22.989], [0.444, 7.534, 23.034], [7.568, 5.248, 23.708], [2.058, 1.334, 23.667], [4.809, 9.195, 23.658], [7.17, 1.984, 23.7], [1.617, 9.816, 23.668], [4.409, 5.903, 23.709]]}, "structure_relaxed_in_r2scan": {"lattice_angstrom": [[8.308, 0.0, 0.0], [0.0, 11.84, 0.0], [-2.056, 2.816, 40.073]], "species": ["Ta", "Ta", "Ta", "Ge", "Ge", "Ge", "Ge", "Ge", "Ge", "Ge", "Ge", "Ge", "Ta", "Ta", "Ta", "Ta", "Ta", "Ta", "Ge", "Ga", "Ge", "As", "Ga", "As", "Ga", "As", "Ga", "As", "Ga", "As", "As", "In", "In", "As", "In", "As", "In", "Ga", "Ga", "Ga", "As", "Ga", "As", "As", "As", "As", "In", "As", "In", "As", "In", "As", "In", "Ga", "As", "Ga", "As", "Ga", "As", "Ga", "As", "As", "In", "As", "In", "As", "In", "As", "In", "Ga", "As", "Ga", "As", "Ga", "As", "Ga", "As", "As", "In", "As", "In", "As", "In", "As", "In", "Ga", "As", "Ga", "As", "Ga", "As", "Ga", "As", "As", "As", "As", "As", "In", "In", "In", "In", "Ga", "Ga", "As", "Ga", "As", "As", "Ga", "As", "As", "As", "In", "In", "In", "In", "As", "As", "Ge", "Ge", "Ta", "Ta", "Ta", "Ta", "Ta", "Ta", "Ge", "Ge", "Ge", "Ge", "Ge", "Ge", "Ge", "Ge", "Ge", "Ta", "Ta", "Ta", "Ge", "Ge", "Ge", "Ge", "Ge", "Ge", "Ge", "Ge", "Ge", "Ta", "Ta", "Ta", "Ta", "Ta", "Ta", "Ge", "Ge", "Ge", "Ge", "Ge", "Ge", "Ge", "Ge", "Ge", "Ta", "Ta", "Ta", "Ge", "Ge", "Ge", "Ge", "Ge", "Ge", "Ge", "Ge", "Ge", "Ta", "Ta", "Ta", "Ta", "Ta", "Ta", "Ge", "Ge", "Ge", "Ge", "Ge", "Ge", "Ge", "Ge", "Ge"], "cartesian_positions_angstrom": [[1.129, 6.709, -15.727], [6.685, 10.693, -15.722], [3.878, 2.738, -15.685], [5.576, 8.336, -15.042], [2.253, 9.031, -15.025], [8.311, 4.425, -14.954], [4.976, 5.065, -14.906], [2.786, 0.45, -14.857], [7.764, 1.119, -14.725], [8.1, 8.644, -14.29], [5.263, 0.786, -14.272], [2.458, 4.854, -14.077], [1.367, 2.498, -13.622], [4.165, 10.183, -13.593], [6.872, 6.359, -13.636], [3.739, 7.171, -13.553], [0.961, 10.98, -13.538], [6.431, 3.189, -13.55], [6.725, 10.412, -12.88], [3.84, 2.984, -12.812], [1.113, 6.788, -12.767], [2.204, 9.104, -12.05], [8.267, 4.46, -11.942], [5.699, 8.078, -11.974], [4.87, 5.209, -11.909], [1.94, 1.076, -11.525], [4.278, 11.727, -11.379], [6.164, 1.632, -11.336], [7.994, 11.83, -11.088], [4.174, 4.584, -9.494], [0.088, 4.556, -9.421], [2.1, 2.896, -9.403], [2.059, 9.053, -9.371], [4.147, 10.592, -9.187], [6.046, 8.825, -9.381], [8.142, 10.4, -9.141], [6.271, 3.067, -9.173], [4.136, 5.875, -7.334], [0.043, 5.924, -7.314], [8.287, 11.86, -7.194], [2.098, 7.316, -7.368], [4.158, 11.901, -7.167], [6.221, 7.226, -7.321], [2.068, 1.362, -7.273], [6.236, 1.37, -7.213], [0.0, 10.478, -5.193], [6.231, 8.88, -5.193], [0.0, 4.557, -5.193], [6.231, 2.96, -5.193], [4.154, 10.478, -5.193], [2.077, 8.88, -5.193], [4.154, 4.557, -5.193], [2.077, 2.96, -5.193], [0.0, 0.0, -3.116], [6.231, 7.283, -3.116], [0.0, 5.92, -3.116], [6.231, 1.363, -3.116], [4.154, 0.0, -3.116], [2.077, 7.283, -3.116], [4.154, 5.92, -3.116], [2.077, 1.363, -3.116], [0.0, 10.478, -1.038], [6.231, 8.88, -1.038], [0.0, 4.557, -1.038], [6.231, 2.96, -1.038], [4.154, 10.478, -1.038], [2.077, 8.88, -1.038], [4.154, 4.557, -1.038], [2.077, 2.96, -1.038], [0.0, 0.0, 1.038], [6.231, 7.283, 1.038], [0.0, 5.92, 1.038], [6.231, 1.363, 1.038], [4.154, 0.0, 1.038], [2.077, 7.283, 1.038], [4.154, 5.92, 1.038], [2.077, 1.363, 1.038], [0.0, 10.478, 3.116], [6.231, 8.88, 3.116], [0.0, 4.557, 3.116], [6.231, 2.96, 3.116], [4.154, 10.478, 3.116], [2.077, 8.88, 3.116], [4.154, 4.557, 3.116], [2.077, 2.96, 3.116], [0.0, 0.0, 5.193], [6.231, 7.283, 5.193], [0.0, 5.92, 5.193], [6.231, 1.363, 5.193], [4.154, 0.0, 5.193], [2.077, 7.283, 5.193], [4.154, 5.92, 5.193], [2.077, 1.363, 5.193], [0.044, 10.421, 7.184], [4.156, 10.466, 7.229], [8.271, 4.549, 7.292], [4.153, 4.625, 7.374], [6.238, 8.921, 7.197], [2.09, 3.026, 7.273], [6.193, 2.979, 7.29], [2.102, 8.826, 7.292], [0.074, 11.791, 9.193], [4.183, 11.808, 9.298], [2.136, 1.338, 9.276], [8.118, 5.932, 9.355], [6.322, 1.333, 9.336], [6.182, 7.417, 9.291], [4.123, 6.083, 9.474], [1.927, 7.225, 9.368], [4.035, 10.387, 11.276], [8.202, 10.65, 11.371], [1.825, 8.872, 11.415], [6.215, 8.868, 11.513], [7.124, 2.164, 11.7], [2.072, 1.624, 11.859], [7.619, 5.236, 11.95], [4.357, 5.676, 12.046], [1.839, 5.512, 12.899], [4.649, 1.738, 12.941], [3.462, 11.343, 13.651], [5.81, 4.016, 13.682], [6.104, 7.007, 13.633], [0.364, 11.938, 13.657], [0.605, 3.334, 13.752], [3.031, 7.695, 13.742], [0.346, 7.654, 14.14], [6.105, 11.5, 14.181], [3.219, 3.557, 14.296], [4.952, 9.241, 14.674], [1.588, 9.812, 14.77], [7.13, 1.915, 15.003], [2.089, 1.388, 15.082], [7.612, 5.329, 15.082], [4.38, 5.803, 15.133], [7.402, 9.545, 15.784], [4.612, 1.616, 15.806], [1.831, 5.595, 15.75], [3.464, 11.072, 16.385], [6.197, 7.251, 16.444], [0.666, 3.268, 16.476], [0.256, 11.849, 16.45], [3.015, 7.964, 16.403], [5.784, 3.936, 16.471], [3.229, 3.612, 17.159], [5.999, 11.492, 17.082], [0.463, 7.563, 17.072], [2.066, 1.306, 17.942], [4.842, 9.197, 17.931], [7.604, 5.247, 17.944], [7.165, 1.97, 17.958], [1.608, 9.861, 17.92], [4.392, 5.922, 17.928], [4.619, 1.627, 18.658], [7.383, 9.527, 18.655], [1.839, 5.591, 18.657], [0.676, 3.307, 19.389], [3.443, 11.192, 19.341], [6.216, 7.245, 19.368], [0.235, 11.812, 19.366], [3.008, 7.862, 19.355], [5.786, 3.916, 19.388], [3.23, 3.609, 20.086], [5.995, 11.499, 20.073], [0.458, 7.559, 20.071], [2.088, 1.286, 20.782], [4.852, 9.174, 20.757], [7.62, 5.239, 20.789], [7.143, 1.983, 20.794], [1.605, 9.875, 20.769], [4.365, 5.932, 20.791], [1.835, 5.588, 21.493], [4.612, 1.634, 21.478], [7.385, 9.525, 21.482], [0.673, 3.293, 22.248], [3.449, 11.164, 22.213], [6.216, 7.219, 22.229], [5.777, 3.944, 22.234], [0.239, 11.838, 22.225], [3.01, 7.889, 22.215], [3.236, 3.615, 23.024], [6.002, 11.515, 22.985], [0.458, 7.545, 23.03], [7.562, 5.246, 23.74], [2.058, 1.332, 23.696], [4.822, 9.185, 23.686], [7.168, 1.999, 23.734], [1.638, 9.839, 23.701], [4.411, 5.896, 23.738]]}}], "notes_on_the_results": {"notes": ["at electron barriers under 0.17 eV the Fermi level is inside r²SCAN's own conduction band, whose electrons may hold the barrier up", "the search could add or remove atoms at the chemical potentials given, as if from a reservoir, and the interface energy includes what that gained; had the two crystals been their only source, with pure elements left over or the alloy's proportions shifted, the same cells would give 1.14 J/m², or less if those elements reacted in turn", "the calculated gap is 0.2 to 0.4 eV narrower than the measured one"]}, "run_times": ["structure search with the learned potential PET-MAD, 2 runs (188 to 224 atoms): 773 to 1,365 s each on 16 vCPUs (AMD EPYC, Intel Xeon).", "r²SCAN relaxation of a contact's cell in our DFT code (188 atoms): 244 s on 32 vCPUs (AMD EPYC).", "r²SCAN single point of a contact's cell in our DFT code (188 atoms): 166 s on 32 vCPUs (Intel Xeon).", "r²SCAN single point of the bulk semiconductor in our DFT code (4 atoms): 7 s on 16 vCPUs (Intel Xeon).", "r²SCAN single points of the bulk references in our DFT code, 5 runs (1 to 9 atoms): 4 to 32 s each on 8 vCPUs (AMD EPYC, Intel Xeon).", "r²SCAN single points of the bulk references in our DFT code, 2 runs (1 to 2 atoms): 3 s each on 16 vCPUs (AMD EPYC)."]}